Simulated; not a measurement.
{"material": "V₃Pt on BAs(110)", "family": "metallic compounds on III–V and II–VI semiconductors", "design": {"semiconductor": "BAs", "face": "(110)", "contact": "V3Pt"}, "name": "V₃Pt on BAs(110)", "semiconductor": "BAs", "semiconductor_face": "(110)", "contact": "V3Pt", "contact_structure": "relaxed from COD 1538794", "contact_space_group": "Pm-3n", "spin": "none, so any magnetic order is left out", "terminating_element": null, "segregated_element": null, "method": "Periodic cells of alternating semiconductor and contact, each with two interfaces and its own orientation of the contact, which takes the strain. The learned potential PET-MAD chose each cell's endings and arrangement. Our DFT code then relaxed all but the semiconductor's middle in r²SCAN (PAW, 480 eV). A barrier joins r²SCAN's Fermi level to the bulk's HSE06 band edges through the electrostatic potential in that middle, with spin–orbit coupling in the valence edge. It and the interface energy are means of the cell's two interfaces. The interface energy is against the bulk semiconductor and the strained contact, whose strain energy is the learned potential's, at the chemical potentials given, which are in the middle of any range that is left free, and against the pure element for any added atoms. That with no reservoir has each cell at the potentials that favour it least, of those that the two crystals allow. A relaxation has settled once its forces are under 0.12 eV/Å and the next step promises under 0.03 eV, or once they are under 0.35 eV/Å and two steps have gained under 0.03 eV.", "check_against_measurements": {"summary": "This method failed its comparison with measurements on such contacts. Against 47 published barriers of cleanly laid contacts on III–V crystals, nearly all pure metals and two on an antimony-covered face, it was 0.30 eV off (root mean square), and 0.19 eV too low on average. The difference between two contacts on one crystal was 0.22 eV off, which is worse than the 0.17 eV of predicting none, though the difference between two semiconductors under one metal did beat that. These compounds, the ordered alloys and interface energies are unchecked. So these values are this method's, and aren't known to be a real contact's.", "properties": {}}, "notes": ["arsenic's chemical potential is against its layers as r²SCAN relaxed them, which lie much further apart than in grey arsenic", "every interface is clean and at 0 K; the search lets the outer 3 to 4 Å of each crystal mix, which for a reactive metal can take up most or all of the contact, as that may be only 11 Å thick", "the search is short and can miss the lowest arrangement, and the barriers have no image lowering or band bending", "the k-mesh is shifted to leave out the zone's centre, so states at a band's very edge aren't sampled; a negative barrier means that the Fermi level lies in the band, and its size is rough", "VASP supplied the band edges' small steps from the k-mesh to the true extrema, and the spin–orbit shift"], "caution": "Some of these results are doubtful; see the notes after them.", "electron_barrier_eV": 1.38, "hole_barrier_eV": 0.38, "hse06_band_gap_eV": 1.76, "interface_energy_J_per_m2": 1.09, "interface_energy_with_no_reservoir_J_per_m2": 1.46, "values_are": "means over the cells", "cells_without_a_result": 0, "barrier_standard_error_eV": 0.17, "barrier_standard_error_is": "from the difference between a cell's two interfaces", "chemical_potentials_against_the_elements_eV": {"B": -0.1, "As": -0.1, "V": -0.32, "Pt": -0.97}, "cells": [{"contact_face": "(110)", "contact_strains_percent": [0.1, 0.1], "area_angstrom2": 64.8, "formula": "As52B53Pt12V45", "electron_barrier_eV": 1.38, "hole_barrier_eV": 0.38, "interface_energy_J_per_m2": 1.09, "rough_electron_barriers_at_the_semiconductors_upper_and_lower_faces_from_the_field_in_its_middle_eV": [1.55, 1.21], "k_mesh": [4, 4, 1], "largest_force_eV_per_angstrom": 0.058, "relaxation_settled": true, "thickest_mixed_layer_angstrom": 1.6, "contact_atoms": 57, "contact_atoms_over_3.6_angstrom_from_the_semiconductors": 29, "structure_from_the_learned_potential": {"lattice_angstrom": [[6.769, 4.786, 0.0], [-6.769, 4.786, 0.0], [-3.274, -2.318, 34.007]], "species": ["Pt", "Pt", "Pt", "Pt", "V", "V", "V", "V", "V", "V", "V", "V", "B", "B", "B", "V", "V", "As", "V", "As", "As", "As", "B", "B", "As", "B", "As", "B", "As", "B", "As", "B", "As", "As", "B", "B", "B", "As", "As", "B", "B", "As", "B", "As", "B", "As", "B", "As", "B", "As", "B", "As", "B", "As", "B", "As", "B", "As", "B", "As", "B", "As", "B", "As", "B", "As", "B", "As", "B", "As", "B", "As", "B", "As", "B", "As", "B", "As", "B", "As", "B", "As", "B", "As", "B", "As", "B", "As", "B", "As", "B", "As", "B", "As", "B", "As", "B", "As", "As", "B", "B", "As", "B", "As", "B", "B", "As", "As", "As", "B", "As", "B", "B", "B", "As", "As", "As", "V", "As", "V", "B", "B", "V", "V", "V", "V", "V", "V", "V", "V", "Pt", "Pt", "Pt", "Pt", "V", "V", "V", "V", "V", "V", "V", "V", "V", "V", "V", "V", "Pt", "Pt", "Pt", "Pt", "V", "V", "V", "V", "V", "V", "V", "V", "V", "V", "V", "V"], "cartesian_positions_angstrom": [[-3.869, 4.384, -13.932], [2.956, 4.398, -13.723], [-0.496, 6.763, -13.676], [-0.461, 2.011, -13.652], [3.784, 6.852, -12.882], [-2.965, 6.707, -12.8], [5.389, 4.329, -12.457], [-1.359, 4.336, -12.389], [-5.583, 5.586, -12.065], [1.108, 5.518, -12.048], [1.343, 7.981, -12.098], [1.57, 3.126, -11.961], [-3.583, 4.713, -11.957], [3.318, 5.09, -11.679], [2.634, 6.586, -11.08], [-1.076, 6.864, -10.99], [-1.081, 1.9, -10.98], [-2.998, 3.415, -10.456], [-3.512, 5.992, -10.356], [0.035, 8.965, -10.292], [3.674, 3.622, -10.33], [0.082, 4.005, -10.248], [1.126, 6.736, -10.272], [1.057, 1.995, -10.227], [-1.618, 6.054, -8.504], [-3.37, 4.884, -8.439], [-1.651, 1.229, -8.503], [3.443, 4.784, -8.497], [1.675, 5.976, -8.439], [0.005, 4.774, -8.348], [1.61, 1.252, -8.356], [-0.013, 0.005, -8.327], [-3.382, 3.6, -6.806], [3.396, 3.605, -6.792], [1.705, 7.18, -6.765], [-1.696, 2.395, -6.784], [-1.699, 7.19, -6.765], [0.004, 8.337, -6.74], [-0.014, 3.572, -6.726], [1.702, 2.44, -6.707], [-3.381, 4.786, -5.084], [1.704, 5.981, -5.073], [0.0, -0.001, -5.076], [-1.697, 5.984, -5.08], [-0.004, 4.794, -5.066], [-1.698, 1.2, -5.085], [3.392, 4.784, -5.081], [-5.07, 5.98, -5.062], [-1.692, 7.18, -3.384], [-3.384, 3.59, -3.384], [1.692, 2.393, -3.384], [0.0, 8.376, -3.384], [1.692, 7.18, -3.384], [0.0, 3.59, -3.384], [-1.692, 2.393, -3.384], [3.384, 3.59, -3.384], [-6.769, 4.786, -1.692], [-1.692, 5.983, -1.692], [3.384, 4.786, -1.692], [-5.077, 5.983, -1.692], [-3.384, 4.786, -1.692], [1.692, 5.983, -1.692], [0.0, 4.786, -1.692], [-1.692, 1.197, -1.692], [1.692, 2.393, 0.0], [0.0, 8.376, 0.0], [-1.692, 2.393, 0.0], [3.384, 3.59, 0.0], [-1.692, 7.18, 0.0], [-3.384, 3.59, 0.0], [1.692, 7.18, 0.0], [0.0, 3.59, 0.0], [3.384, 4.786, 1.692], [-5.077, 5.983, 1.692], [0.0, 4.786, 1.692], [-1.692, 1.197, 1.692], [-6.769, 4.786, 1.692], [-1.692, 5.983, 1.692], [-3.384, 4.786, 1.692], [1.692, 5.983, 1.692], [-1.692, 2.393, 3.384], [3.384, 3.59, 3.384], [1.692, 7.18, 3.384], [0.0, 3.59, 3.384], [1.692, 2.393, 3.384], [0.0, 8.376, 3.384], [-1.692, 7.18, 3.384], [-3.384, 3.59, 3.384], [-0.003, 4.788, 5.065], [-1.698, 1.191, 5.074], [-3.382, 4.786, 5.073], [1.695, 5.975, 5.067], [3.384, 4.779, 5.113], [-5.066, 5.983, 5.073], [-0.006, 0.001, 5.065], [-1.706, 5.991, 5.089], [1.691, 7.201, 6.717], [0.003, 3.558, 6.72], [-0.019, 8.344, 6.724], [-1.693, 2.401, 6.739], [1.715, 2.399, 6.76], [-3.382, 3.58, 6.756], [-1.719, 7.179, 6.801], [3.381, 3.622, 6.883], [-0.003, 4.822, 8.291], [-0.027, 0.018, 8.31], [-5.087, 5.946, 8.407], [1.632, 6.064, 8.42], [-1.644, 1.285, 8.468], [-3.34, 4.721, 8.467], [-1.696, 6.005, 8.516], [3.401, 4.936, 8.582], [0.982, 6.922, 10.157], [1.264, 2.087, 10.17], [0.088, 4.035, 10.172], [-0.019, 8.788, 10.201], [-3.159, 3.551, 10.341], [-1.054, 1.974, 10.872], [3.505, 4.606, 10.864], [-1.189, 6.692, 10.954], [-4.031, 6.677, 10.987], [-3.281, 5.222, 11.515], [1.267, 5.612, 11.877], [1.543, 7.955, 11.897], [-5.571, 5.545, 11.953], [1.434, 3.211, 12.0], [-1.281, 4.399, 12.338], [5.565, 4.404, 12.438], [3.862, 6.765, 12.539], [-2.895, 6.991, 12.678], [-0.359, 6.834, 13.53], [-0.422, 2.056, 13.545], [-3.699, 4.479, 13.572], [3.013, 4.497, 13.658], [2.148, 2.034, 14.448], [2.202, 6.879, 14.386], [-6.315, 4.428, 14.357], [0.426, 4.44, 14.337], [-2.028, 8.055, 15.218], [-2.054, 3.268, 15.189], [4.747, 5.66, 15.216], [-2.022, 5.663, 15.197], [0.471, 2.063, 16.084], [0.494, 6.848, 16.067], [-4.606, 4.453, 16.072], [2.159, 4.457, 16.07], [-0.349, 9.246, 16.93], [-0.357, 4.45, 16.916], [3.043, 6.851, 16.92], [-3.766, 6.848, 16.926], [-1.221, 2.063, 17.785], [-1.258, 6.852, 17.685], [3.872, 4.462, 17.781], [-2.9, 4.455, 17.775], [1.378, 3.277, 18.662], [1.371, 8.052, 18.614], [1.366, 5.658, 18.613], [-5.427, 5.669, 18.664], [-2.945, 2.037, 19.546], [-2.958, 6.838, 19.515], [5.564, 4.486, 19.44], [-1.216, 4.431, 19.41]]}, "structure_relaxed_in_r2scan": {"lattice_angstrom": [[6.769, 4.786, 0.0], [-6.769, 4.786, 0.0], [-3.246, -2.334, 33.971]], "species": ["Pt", "Pt", "Pt", "Pt", "V", "V", "V", "V", "V", "V", "V", "V", "B", "B", "B", "V", "V", "As", "V", "As", "As", "As", "B", "B", "As", "B", "As", "B", "As", "B", "As", "B", "As", "As", "B", "B", "B", "As", "As", "B", "B", "As", "B", "As", "B", "As", "B", "As", "B", "As", "B", "As", "B", "As", "B", "As", "B", "As", "B", "As", "B", "As", "B", "As", "B", "As", "B", "As", "B", "As", "B", "As", "B", "As", "B", "As", "B", "As", "B", "As", "B", "As", "B", "As", "B", "As", "B", "As", "B", "As", "B", "As", "B", "As", "B", "As", "B", "As", "As", "B", "B", "As", "B", "As", "B", "B", "As", "As", "As", "B", "As", "B", "B", "B", "As", "As", "As", "V", "As", "V", "B", "B", "V", "V", "V", "V", "V", "V", "V", "V", "Pt", "Pt", "Pt", "Pt", "V", "V", "V", "V", "V", "V", "V", "V", "V", "V", "V", "V", "Pt", "Pt", "Pt", "Pt", "V", "V", "V", "V", "V", "V", "V", "V", "V", "V", "V", "V"], "cartesian_positions_angstrom": [[-3.921, 4.41, -13.934], [2.939, 4.419, -13.732], [-0.513, 6.788, -13.687], [-0.498, 2.051, -13.651], [3.741, 6.9, -12.884], [-3.005, 6.711, -12.835], [5.35, 4.319, -12.407], [-1.356, 4.345, -12.358], [-5.627, 5.59, -12.043], [1.09, 5.535, -12.029], [1.282, 7.979, -12.107], [1.551, 3.129, -11.945], [-3.593, 4.703, -11.942], [3.309, 5.116, -11.68], [2.625, 6.612, -11.077], [-1.127, 6.875, -10.994], [-1.066, 1.916, -10.944], [-2.953, 3.419, -10.426], [-3.504, 5.959, -10.35], [0.044, 8.925, -10.259], [3.657, 3.627, -10.334], [0.097, 4.02, -10.24], [1.113, 6.763, -10.257], [1.053, 1.999, -10.199], [-1.605, 6.041, -8.508], [-3.367, 4.861, -8.442], [-1.651, 1.194, -8.493], [3.432, 4.776, -8.506], [1.671, 5.975, -8.427], [0.01, 4.777, -8.344], [1.605, 1.238, -8.348], [-0.001, -0.013, -8.316], [-3.377, 3.596, -6.798], [3.395, 3.605, -6.788], [1.712, 7.178, -6.753], [-1.694, 2.385, -6.788], [-1.699, 7.182, -6.771], [0.008, 8.33, -6.729], [-0.011, 3.57, -6.728], [1.702, 2.435, -6.708], [-3.381, 4.787, -5.084], [1.706, 5.977, -5.07], [0.002, -0.001, -5.07], [-1.698, 5.982, -5.081], [-0.002, 4.793, -5.067], [-1.697, 1.198, -5.083], [3.393, 4.784, -5.078], [-5.07, 5.979, -5.062], [-1.692, 7.18, -3.384], [-3.384, 3.59, -3.384], [1.692, 2.393, -3.384], [0.0, 8.376, -3.384], [1.692, 7.18, -3.384], [0.0, 3.59, -3.384], [-1.692, 2.393, -3.384], [3.384, 3.59, -3.384], [-6.769, 4.786, -1.692], [-1.692, 5.983, -1.692], [3.384, 4.786, -1.692], [-5.077, 5.983, -1.692], [-3.384, 4.786, -1.692], [1.692, 5.983, -1.692], [0.0, 4.786, -1.692], [-1.692, 1.197, -1.692], [1.692, 2.393, 0.0], [0.0, 8.376, 0.0], [-1.692, 2.393, 0.0], [3.384, 3.59, 0.0], [-1.692, 7.18, 0.0], [-3.384, 3.59, 0.0], [1.692, 7.18, 0.0], [0.0, 3.59, 0.0], [3.384, 4.786, 1.692], [-5.077, 5.983, 1.692], [0.0, 4.786, 1.692], [-1.692, 1.197, 1.692], [-6.769, 4.786, 1.692], [-1.692, 5.983, 1.692], [-3.384, 4.786, 1.692], [1.692, 5.983, 1.692], [-1.692, 2.393, 3.384], [3.384, 3.59, 3.384], [1.692, 7.18, 3.384], [0.0, 3.59, 3.384], [1.692, 2.393, 3.384], [0.0, 8.376, 3.384], [-1.692, 7.18, 3.384], [-3.384, 3.59, 3.384], [0.001, 4.792, 5.062], [-1.696, 1.192, 5.074], [-3.381, 4.789, 5.071], [1.699, 5.977, 5.066], [3.387, 4.782, 5.11], [-5.063, 5.983, 5.07], [-0.002, 0.004, 5.064], [-1.704, 5.989, 5.086], [1.698, 7.202, 6.718], [0.007, 3.562, 6.718], [-0.013, 8.344, 6.724], [-1.69, 2.402, 6.74], [1.72, 2.402, 6.753], [-3.378, 3.585, 6.758], [-1.715, 7.178, 6.795], [3.386, 3.622, 6.881], [0.01, 4.82, 8.291], [-0.02, 0.015, 8.312], [-5.09, 5.942, 8.399], [1.641, 6.052, 8.412], [-1.637, 1.276, 8.463], [-3.344, 4.733, 8.468], [-1.687, 5.991, 8.508], [3.409, 4.93, 8.599], [0.939, 6.892, 10.149], [1.239, 2.082, 10.162], [0.1, 4.039, 10.161], [-0.013, 8.79, 10.194], [-3.142, 3.556, 10.363], [-1.06, 1.986, 10.869], [3.488, 4.65, 10.877], [-1.246, 6.729, 10.96], [-4.019, 6.671, 10.969], [-3.277, 5.241, 11.517], [1.263, 5.618, 11.888], [1.525, 7.948, 11.893], [-5.559, 5.571, 11.933], [1.437, 3.213, 11.995], [-1.313, 4.375, 12.309], [5.585, 4.397, 12.456], [3.837, 6.754, 12.517], [-2.932, 7.005, 12.717], [-0.365, 6.842, 13.525], [-0.403, 2.068, 13.554], [-3.701, 4.476, 13.585], [2.985, 4.501, 13.692], [2.143, 2.06, 14.462], [2.199, 6.887, 14.387], [-6.307, 4.427, 14.326], [0.428, 4.464, 14.318], [-2.028, 8.067, 15.217], [-2.041, 3.285, 15.174], [4.731, 5.661, 15.198], [-2.021, 5.672, 15.175], [0.466, 2.059, 16.097], [0.498, 6.862, 16.069], [-4.614, 4.456, 16.07], [2.15, 4.453, 16.093], [-0.362, 9.254, 16.912], [-0.375, 4.453, 16.897], [3.034, 6.86, 16.901], [-3.762, 6.85, 16.905], [-1.229, 2.066, 17.753], [-1.254, 6.846, 17.666], [3.862, 4.462, 17.746], [-2.919, 4.455, 17.738], [1.386, 3.283, 18.652], [1.355, 8.057, 18.591], [1.361, 5.668, 18.577], [-5.418, 5.69, 18.636], [-2.947, 2.043, 19.539], [-2.971, 6.844, 19.502], [5.564, 4.504, 19.418], [-1.216, 4.437, 19.381]]}}], "notes_on_the_results": {"notes": ["at hole barriers under 0.23 eV the Fermi level is inside r²SCAN's own valence band, whose holes may hold the barrier up", "in its cell the two crystals have mixed, so the interface isn't abrupt: the barrier there is that of the mixed layer found, and not of the contact's own crystal and face, and the interface energy includes the heat of that reaction, as far as this thin cell and short search let it go", "the search could add or remove atoms at the chemical potentials given, as if from a reservoir, and the interface energy includes what that gained; had the two crystals been their only source, with pure elements left over, the same cells would give 1.46 J/m², or less if those elements reacted in turn"]}, "run_times": ["structure search with the learned potential PET-MAD, 2 runs (161 to 162 atoms): 686 to 765 s each on 16 vCPUs (AMD EPYC, Intel Xeon).", "r²SCAN relaxation in our DFT code (162 atoms): 201 s on 16 vCPUs (AMD EPYC).", "r²SCAN single point in our DFT code (162 atoms): 1,334 s on 16 vCPUs (AMD EPYC)."]}